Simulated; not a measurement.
{"title": "Diffusion of Re through Ni₂Al₃, by Ni vacancies", "series": ["Guests in Ni₂Al₃, on the Ni site", "Re in intermetallic compounds, on a host atom's site"], "method": "Plane-wave PAW DFT in our DFT code, in a neutral periodic cell of the ideal crystal, of fixed size, at 0 K, with no zero-point energy or spin–orbit coupling. The learned potential PET-MAD-S 1.6 proposed starting structures, and gives none of the values. r²SCAN relaxed them with quicker settings: a 2×2×2 k-mesh, a smearing of 0.2 eV, coarser grids, larger cores for a host's late metals, and plane waves that fade out around 390 eV. r²SCAN's energies are single points at those structures, on a 6×6×6 mesh (interpolated from a coarser one) with that cutoff at 510 eV and a search for lower electronic and magnetic states, and are extrapolated from a smearing of 0.1 eV to none. PBEsol, RPBE and optB86b-vdW gave single points on the coarse mesh, with spin only where r²SCAN has moments and with those structures stretched to each one's own lattice, and take r²SCAN's correction for the mesh.", "search": "The potential found 31 forms and tried 99 paths between them. r²SCAN then made 15 relaxations, screened the saddles that could matter by single points, and made 8 climbing-image elastic bands, from bent starts. No saddle's vibrations were calculated. The search allows one vacancy, within 5.8 Å of the guest, and at most one host atom on a wrong site, so it leaves out clusters of vacancies. This is diffusion through the perfect lattice, while in a real film grain boundaries are often much faster.", "definitions": "The migration barrier is the highest saddle of the lowest path found on which the guest can travel without end, over the defect's lowest form. The pair has to travel as a whole, so the vacancy must also get round the guest, or leave it and come back. A binding energy is positive where the two attract. The activation energies are the highest saddle over the lone guest on its site, with and without the cost of making the vacancy, and hold at low temperature while few guests are paired. But where a vacancy costs less than the binding energy, most guests on these sites are paired in equilibrium, so the one with equilibrium vacancies counts from the pair, and equals the migration barrier. Clusters aren't allowed for. A guest that prefers another sort of site has to pay that difference too. A removed host atom goes to a reservoir at either of two limits. Each is where the host meets that pure element (face-centred cubic Ni; face-centred cubic Al) or, if that comes first, where the other element's vacancies cost nothing. Each method has its own limits, which are named as in r²SCAN. These are outer bounds, which ignore antisites, the host's other compounds and any that the guest would form. A relaxation volume is by how much the defect would swell the crystal at a fixed shape (which the bulk modulus also assumes), and directions are on the conventional cell's three axes.", "known_errors": "Against measurements, the main method's activation energies with equilibrium vacancies, taken at a pure element's chemical potential or midway between the two and not at these records' narrower limits, were 51% off on average (2.25 eV, and at worst 101% too high, for Mo in MoSi₂) for 10 cases in TiC, ZrC, NbC, NiAl, MoSi₂, TiSi₂, CoSi₂ and TiN, and 9 were too high. That misses our mark for the values. The other functionals erred alike. The cell's size and the search's limits explain a part. The rest, which wasn't tested, is probably that real samples are off stoichiometry, and diffuse by clusters of defects or along boundaries. So diffusion in a real film may be many decades faster. The barrier wasn't checked apart from the other terms. In tests, a final mesh 1.6 times as dense moved 9 barriers by 0.01 eV on average (0.4% of their size, and 0.03 eV at most), and 21 vacancies' formation energies by 0.03 eV on average (1.4% of their size, and 0.13 eV at most). Cells of twice the size moved 14 barriers by 0.09 eV on average (3.0% of their size, and 0.39 eV at most), and 12 vacancies' formation energies by 0.07 eV on average (2.3% of their size, and 0.29 eV at most). VASP in our DFT code's place moved 7 barriers by 0.01 eV on average (0.3% of their size, and 0.02 eV at most), and 4 vacancies' formation energies by 0.01 eV on average (0.3% of their size, and 0.02 eV at most). The search can miss a lower path or form. Of 53 routes that a test searched again, twice as hard and with other potentials, 4 ended with a saddle or a resting form over 0.1 eV lower, and 2 with one that much higher, by up to 23% of the barrier. Binding energies are less sure in proportion. The denser mesh moved 7 of them by 0.03 eV on average (9% of their size, and 0.06 eV at most), and the larger cells moved 10 by 0.04 eV (10%, and 0.14 eV at most).", "host": {"name": "Ni₂Al₃", "structure": "Ni₂Al₃ type", "space_group": "P-3m1 (164)", "r²SCAN lattice constants, Å": [4.005, 4.005, 4.869], "r²SCAN bulk modulus, GPa": 145, "supercell": "90 sites, at least 11.96 Å from their images", "formation energy, eV per atom": {"r²SCAN": -0.64, "PBEsol": -0.62, "RPBE": -0.6, "optB86b-vdW": -0.62}, "r²SCAN mean Bader charges, e": {"Ni": -2.75, "Al": 1.83}, "r²SCAN chemical potentials, in eV from the pure elements'": {"Ni-rich": {"Ni": 0.0, "Al": -1.06}, "Al-rich": {"Ni": -1.6, "Al": 0.0}}}, "values": {"migration barrier, eV": {"r²SCAN": 2.68, "PBEsol": 2.55, "RPBE": 2.43, "optB86b-vdW": 2.47}, "vacancy's formation energy, eV": {"against pure Ni": {"r²SCAN": 2.1, "PBEsol": 2.05, "RPBE": 1.93, "optB86b-vdW": 1.96}, "Ni-rich": {"r²SCAN": 2.1, "PBEsol": 2.05, "RPBE": 1.93, "optB86b-vdW": 1.96}, "Al-rich": {"r²SCAN": 0.5, "PBEsol": 0.5, "RPBE": 0.44, "optB86b-vdW": 0.42}}, "activation energy with equilibrium vacancies, eV": {"Ni-rich": {"r²SCAN": 4.38, "PBEsol": 4.21, "RPBE": 4.1, "optB86b-vdW": 4.16}, "Al-rich": {"PBEsol": 2.66, "RPBE": 2.62, "optB86b-vdW": 2.62}}, "binding energy of the lowest pair, eV": {"r²SCAN": 0.4, "PBEsol": 0.38, "RPBE": 0.26, "optB86b-vdW": 0.27}, "activation energy at a fixed concentration of vacancies, eV": {"PBEsol": 2.17, "RPBE": 2.18, "optB86b-vdW": 2.2}, "r²SCAN binding energy of a pair 5.77 Å apart, partly with the quicker settings, eV": 0.01, "the path's highest hop that moves the guest": {"in which": "the guest moves 2.85 Å", "its top over the lowest pair, eV": {"r²SCAN": 2.68, "PBEsol": 2.55, "RPBE": 2.43, "optB86b-vdW": 2.47}}, "directions": "That barrier is for travel within the (0 0 1) plane or any equivalent. A vacancy that goes further than 5.8 Å from the guest wasn't tried, and might open more directions at that barrier.", "migration barrier in all three dimensions (an upper bound), eV": {"r²SCAN": 2.79, "PBEsol": 2.76, "RPBE": 2.43, "optB86b-vdW": 2.54}}, "rates": {"about": "Each is log₁₀ of a rate in s⁻¹, as ν exp(−E/kT) with that functional's energy. ν is 2.9 THz, the frequency in a sine-shaped well of the limiting hop's r²SCAN height, length and mass. That leaves out the entropy and the number of equivalent hops, which can add two or more decades, and an error of 0.1 eV is 0.75 decades at 400 °C.", "one pair's passages over the highest saddle": {"100 °C": {"r²SCAN": -23.7, "PBEsol": -22.0, "RPBE": -20.4, "optB86b-vdW": -20.9}, "400 °C": {"r²SCAN": -7.6, "PBEsol": -6.6, "RPBE": -5.8, "optB86b-vdW": -6.1}, "800 °C": {"r²SCAN": -0.1, "PBEsol": 0.5, "RPBE": 1.0, "optB86b-vdW": 0.8}}}, "the lowest form, in r²SCAN": {"form": "The guest lies off the sites, 2.37 Å from the nearest. Empty sites: Ni (2.9 Å from the guest), Ni (3.8 Å from the guest).", "guest's nearest atoms' distances, Å": {"Al": [2.51, 2.52, 2.52, 2.54, 2.54, 2.56, 2.56, 2.57], "Ni": [2.84, 2.84, 2.84, 2.9, 2.91]}, "guest's Bader charge, e": -3.93, "guest's Bader volume, Å³": 31.7, "guest's moment, μB": 0.0, "relaxation volume, Å³": 5.0, "atoms around the guest (x y z from it, Å)": "Al 0.00 -2.35 -0.87; Al 2.08 -1.16 0.82; Al -2.08 -1.16 0.82; Al 2.10 1.25 -0.68; Al -2.10 1.25 -0.68; Al 0.00 2.43 0.82; Al 0.00 -0.05 -2.56; Al 0.00 -0.06 2.57; Ni 0.00 2.30 -1.66; Ni 2.02 -1.11 -1.66; Ni -2.03 -1.11 -1.66; Ni 1.97 1.17 1.79; Ni -1.97 1.17 1.79"}, "the highest saddle, in r²SCAN": {"on a hop in which": "the guest moves 2.85 Å", "guest's nearest atoms' distances, Å": {"Al": [2.4, 2.43, 2.43, 2.44], "Ni": [2.87, 2.87, 2.94, 2.96]}, "guest's moment, μB": 0.0, "relaxation volume, Å³": 3.4}, "path": {"about": "Energies here are r²SCAN's with the quicker settings, over form A, which is the lowest with the final ones. These hops can be repeated without end, and each round advances the guest by 2.0 Å along [1 0 0] on average.", "forms": {"A": {"energy, eV": 0.0, "form": "The guest lies off the sites, 2.37 Å from the nearest. Empty sites: Ni (2.9 Å from the guest), Ni (3.8 Å from the guest)."}, "B": {"energy, eV": 0.07, "form": "The guest lies off the sites, 2.42 Å from the nearest. Empty sites: Ni (2.9 Å from the guest), Ni (2.9 Å from the guest)."}, "C": {"energy, eV": 0.19, "form": "The guest is on a site of Ni, 0.04 Å from its centre. Empty site: Ni (4.1 Å from the guest)."}}, "hops": [{"from": "A", "to": "B", "in which": "an atom of Ni moves 2.82 Å", "top, eV": 2.58}, {"from": "B", "to": "C", "in which": "the guest moves 2.85 Å", "top, eV": 2.69}, {"from": "C", "to": "B", "in which": "the guest moves 2.85 Å", "top, eV": 2.69}, {"from": "B", "to": "A", "in which": "an atom of Ni moves 2.82 Å", "top, eV": 2.58}]}, "run_times": ["r²SCAN relaxation of the perfect supercell, in our DFT code (90 atoms): 26 s on 16 vCPUs (AMD EPYC).", "r²SCAN single points at the full cutoff, on the fine mesh with a search for lower electronic states, and on the coarse mesh, in our DFT code, 8 runs (89 to 90 atoms): 25 to 32 s each on one H100.", "single points in PBEsol, RPBE, optB86b-vdW, in our DFT code, 4 runs (89 to 90 atoms): 9 to 28 s each on one H100.", "relaxations of a reference crystal or molecule in each functional, in our DFT code, 8 runs (1 to 5 atoms): 6 to 34 s each on 8 vCPUs (AMD EPYC, Intel Xeon).", "a search for forms and paths with the learned potential PET-MAD-S 1.6, which only proposes structures (89 atoms): 1,929 s on 8 vCPUs (AMD EPYC).", "a stretch of the search for the lowest path, which is many r²SCAN relaxations and elastic bands, in our DFT code (89 atoms): 174 s on one H100.", "a search for single sites' forms with the learned potential PET-MAD-S 1.6, which only proposes structures, 2 runs (89 to 90 atoms): 69 to 301 s each on 4 vCPUs (AMD EPYC).", "r²SCAN relaxations of one site, in our DFT code, 2 runs (89 to 90 atoms): 50 to 82 s each on 8 vCPUs (AMD EPYC, AMD EPYC 9755)."]}